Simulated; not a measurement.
{"formula": "KSnO(PO4)", "space_group": "Pna2_1", "property": "refractive index and optical absorption", "method": {"name": "r²SCAN by independent particles, moved to HSE06's gap, without excitons, local fields, phonons or spin–orbit coupling", "program": "dft", "known_error": "In our tests on 54 crystals with direct gaps over 1.2 eV, it missed the refractive index measured below the gap by 3% on average, while Abbe numbers were about a quarter too high, and absorption near the edge was often only half the measured."}, "notes": ["The remaining notes are on the crystal's structure and ground state.", "The gap in r²SCAN is typically 20 to 30% too narrow, by our tests."], "structure": {"cell": {"a": 13.192, "b": 6.553, "c": 10.789}, "sites": [["K", "4a", 0.1099, 0.1955, 0], ["K", "4a", 0.1271, 0.7757, 0.2575], ["Sn", "4a", 0.1271, 0.4978, 0.5536], ["Sn", "4a", 0.2482, 0.7548, 0.8029], ["P", "4a", 0.0009, 0.6575, 0.8035], ["P", "4a", 0.1762, 0.0012, 0.5508], ["O", "4a", 0.0133, 0.4884, 0.4151], ["O", "4a", 0.0135, 0.5212, 0.6868], ["O", "4a", 0.0923, 0.206, 0.2823], ["O", "4a", 0.0924, 0.7971, 0.8254], ["O", "4a", 0.1059, 0.8164, 0.529], ["O", "4a", 0.1073, 0.1859, 0.5739], ["O", "4a", 0.2282, 0.4847, 0.4168], ["O", "4a", 0.2357, 0.5352, 0.6781], ["O", "4a", 0.245, 0.0276, 0.4364], ["O", "4a", 0.2495, 0.9685, 0.6598]], "relaxed_in": "r²SCAN", "starting_structure": "a calculated one from the Materials Project"}, "values": {"refractive_index_at_long_wavelengths": 1.63, "electronic_permittivity": 2.65, "refractive_index_at_589_nm": 1.64, "birefringence_at_long_wavelengths": 0.006, "birefringence_at_589_nm": 0.007, "abbe_number": 60, "onset_of_direct_absorption_at_1_per_μm_eV": 5.82, "onset_above_band_gap_eV": 0.64, "onset_of_direct_absorption_at_10_per_μm_eV": 6.7, "direct_absorption_at_589_nm_per_μm": 0, "efficiency_of_an_ideal_solar_cell_0.5_μm_thick_by_direct_absorption_percent": 0.0}, "ground_state": {"method": "r²SCAN", "program": "dft", "energy_above_hull_meV_per_atom": 0, "magnetic_order": "none"}, "notes_on_the_results": {"notes": ["Every transition is moved up by 1.11 eV, which makes the least direct gap 5.19 eV, as in HSE06. That is also its band gap.", "The transition across r²SCAN's least direct gap, at Γ, is forbidden or nearly so: its Kane energy 2|p|²/m is under 0.01 eV. The first transition at that point whose mean Kane energy is 1 eV or more lies 0.97 eV higher.", "Direct absorption that is under 1 per μm, but can still matter in a thick piece, begins at the least direct gap of 5.19 eV.", "Some polarisation reaches 1 per μm at 5.49 eV, and at 6.00 eV all of them do, a spread of 0.52 eV. By axis, it is first reached at 5.93 eV along a, 6.00 eV along b and 5.49 eV along c.", "Up to 12 eV, the mean ε₂, smoothed by 0.1 eV, has a peak of 1.4 at 8.5 eV.", "The onsets share the error of HSE06's gap. In our tests on crystals other than halides to which it gave 4 to 6 eV, HSE06 missed 14 measured band gaps by 0.4 eV on average, nearly always too narrow, and 28 edges of absorption by as much, either way."]}, "run_times": {"this_property": ["HSE06 single point with band energies (64 atoms, 8 k-points, bands at 4 k-points): 67 s on 32 vCPUs (AMD EPYC).", "r²SCAN single point with independent-particle optics (64 atoms, 24 k-points, 12-point k-mesh for the optics, 428 bands, k·p interpolation between the k-points): 1.7 min on 16 vCPUs (AMD EPYC).", "r²SCAN single point with independent-particle optics (64 atoms, 24 k-points, 1 k-point for the optics, 111 empty bands): 73 s on 16 vCPUs (AMD EPYC).", "Together these used 82 vCPU-minutes."]}}